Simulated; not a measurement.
{"formula": "Fe3Co8Ga5", "space_group": "R-3m", "property": "orbital make-up of the electronic states", "method": {"name": "r²SCAN, with Löwdin's projections of the states", "program": "our DFT code", "known_error": "In our tests on 61 crystals, our DFT code and VASP agreed within 0.05 eV on a centre and 1 point on a share nine times in ten, but another choice of orbitals often changes a share by 10 to 60% of itself, and typically moves a centre by 0.1 eV, or by 0.3 for an early metal's d and 0.7 for a metal's p."}, "notes": ["Our DFT code projects the states on free atoms' orbitals, made orthogonal by Löwdin's method, and our own script averages over energy, so counts and shares are approximate.", "A shell's centre is the mean energy of the middle 80% of its filled states, over all its element's atoms, and its marks are the means around their 10% and 90% points. Its count includes its share of the bonds, so a formally empty shell has one too.", "Energies are from the Fermi level, and states are counted down to −12 eV, or −17 for Ga 4s and Ga 4p. A shell may have gaps between its marks, so its centre is a mean and needn't be a level. Weight in a distant band can pull a mark far out, and the centre too.", "Densities of states are of both spins, and are converged to about 5%, except beside narrow peaks and in dips. Those at the Fermi level are averaged over about 0.1 eV, so beside a steep edge they take in its tail.", "The rest of the states lies in shells that aren't named, such as most elements' outer s, or in no orbital, as between the atoms. Most metals' empty p shells aren't projected on, so their neighbours' counts and shares take in part of that weight.", "The remaining notes are on the crystal's structure and ground state.", "r²SCAN puts the magnetic metals Cr, Fe and Co too low in energy beside many of their compounds, so one that has been made can seem unstable, most of all where that element is among its competing phases.", "r²SCAN can give a metal moments that are too large, or that the real one lacks, and can choose the wrong order."], "structure": {"cell": {"a": 4.021, "c": 39.486}, "sites": [["Fe", "3a", 0, 0, 0], ["Fe", "6c", 0, 0, 0.2506], ["Co", "6c", 0, 0, 0.0622], ["Co", "6c", 0, 0, 0.1872], ["Co", "6c", 0, 0, 0.3125], ["Co", "6c", 0, 0, 0.4372], ["Ga", "3b", 0, 0, 0.5], ["Ga", "6c", 0, 0, 0.1234], ["Ga", "6c", 0, 0, 0.3748]], "relaxed_in": "r²SCAN", "starting_structure": "a guess, made by putting other elements into another crystal's structure, and relaxing or resizing it with learned potentials"}, "values": {"filled_shells": {"Fe 3d": {"electrons_per_atom": 6.6, "centre_eV": -3.24, "lower_mark_eV": -5.0, "upper_mark_eV": -1.5}, "Co 3d": {"electrons_per_atom": 7.9, "centre_eV": -2.04, "lower_mark_eV": -4.1, "upper_mark_eV": -0.7}, "Ga 4s": {"electrons_per_atom": 1.2, "centre_eV": -7.73, "lower_mark_eV": -10.2, "upper_mark_eV": -3.8}, "Ga 4p": {"electrons_per_atom": 2.6, "centre_eV": -4.18, "lower_mark_eV": -7.9, "upper_mark_eV": -1.4}}, "states_at_the_fermi_level_per_eV_per_atom": 0.31, "mean_states_per_eV_per_atom_in_ranges_from_the_fermi_level": {"−1.5 to 0 eV": 1.05, "−0.3 to 0 eV": 0.41, "0 to 0.3 eV": 0.3, "0 to 1.5 eV": 0.59}, "shares_at_the_fermi_level_percent": {"Co 3d": 63, "Ga 4p": 18, "Fe 3d": 7, "Ga 4s": 3, "the rest": 9}, "states_at_the_fermi_level_per_eV_per_atom_of_its_element": {"Fe 3d": 0.12, "Co 3d": 0.39, "Ga 4s": 0.031, "Ga 4p": 0.18}}, "ground_state": {"method": "r²SCAN", "program": "our DFT code", "energy_above_hull_meV_per_atom": 7, "magnetic_order": "antiferromagnetic"}, "notes_on_the_results": {"notes": ["Within 1.5 eV of the Fermi level the density of states, per eV and atom and averaged over about 0.1 eV, is highest (1.50) at −1.00 eV. Within 1.5 eV of the Fermi level it is lowest (0.23) at +0.55 eV."]}, "run_times": {"this_property": ["Our DFT code, r²SCAN single point with density of states (32 atoms, 10×10×10 k-mesh, 19×19×19 k-mesh for the density of states, spin-polarised): 16 min on 16 vCPUs (AMD EPYC)."]}}